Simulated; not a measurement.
{"formula": "AuTeI", "space_group": "P2_1/c", "property": "the gap in a hybrid that is tuned to an exact condition in this crystal", "method": {"name": "an optimally tuned hybrid, starting from the crystal as relaxed in r²SCAN+rVV10", "program": "Our DFT code; Quantum ESPRESSO 7.5 and the patched development version 8.0dev_s227 for the tuning; Wannier90 4.0.3", "run_in": "an optimally tuned hybrid with spin–orbit coupling", "in_general": "It is a PBE-based variant of Wing et al.'s hybrid (arXiv:2012.03278). Exact exchange has a share 1/ε∞ at long range. At short range it is tuned until removing an electron from a valence Wannier function costs its level's depth. Elements beyond Ni bring spin–orbit coupling. On 16 simple solids' measured cells, ours missed measured gaps by 0.13 eV on average, 0.4 at worst, allowing for omitted zero-point motion. Quantum ESPRESSO gives the energies, Wannier90 the function, pydefect the images' term and our DFT code the bands. Our own scripts find the share and the function's level and spread, and take spin–orbit coupling and off-mesh edges from a simpler hybrid.", "caveats": ["With r²SCAN's permittivity in place of a hybrid's, this version's gaps lay 0.1 eV under the published method's on average in 16 solids, and 0.3 eV under at most."]}, "notes": ["The crystal as relaxed in r²SCAN+rVV10 was calculated, with no atom moved, in a hybrid based on PBE whose share of exact exchange changes smoothly with the distance between electrons, from one value to another, and is half-way at 1.3 Å. That distance, set by a range parameter of 0.2 per bohr, is held fixed. Quantum ESPRESSO and Wannier90 tuned the share, and our DFT code gave the bands.", "None of the solids behind this hybrid's stated error has an element beyond Ba, so its error here may be larger."], "caution": "Some of these results are doubtful; see the notes after them.", "structure": {"cell": {"a": 7.282, "b": 7.672, "c": 7.309, "beta": 105.5}, "sites": [["Au", "4e", 0.0312, 0.1372, 0.2663], ["Te", "4e", 0.1764, 0.634, 0.9862], ["I", "4e", 0.3214, 0.0899, 0.1063]], "relaxed_in": "r²SCAN+rVV10", "starting_structure": "a measured one from the Crystallography Open Database"}, "values": {"band_gap_by_the_optimally_tuned_hybrid_in_eV": 1.34, "excess_of_the_least_direct_gap_over_the_band_gap_by_the_optimally_tuned_hybrid_in_eV": 0.13, "tuned_share_of_exact_exchange_at_short_range_in_%": 34.8, "spread_of_the_Wannier_function_that_it's_tuned_on_in_Å²": 2.7}, "notes_on_the_results": {"notes": ["At long range the share is 8.6%, the inverse of the electronic permittivity, which by perturbation theory in r²SCAN is 11.6, the mean of the principal values 7.1, 12.8 and 15.0. One share is a rough description of screening that differs so much by direction.", "The share at short range was tuned on a Wannier function of the topmost isolated valence bands (10 per formula unit). Of the functions nearest to I, which make up 55% of the levels near the valence top, it had the highest mean level in a first trial. Its centre is at I, and its spread is 2.70 Å². The functions nearest to Te make up 41%, and tuning on one of them could move the gap by a few tenths of an eV or more.", "In exact theory, taking an electron out of the highest filled level costs just that level's depth. A solid's bands are too spread out to show whether a hybrid obeys this, so it is asked of the function. In a cell of 36 atoms, with 0.17 eV added for the hole's periodic images, taking the electron out cost 0.20 eV more than the depth at a share of 23%, and 0.01 eV more than the depth at a share of 34%. A straight line through those gives the tuned share, 34.8%. An error of a tenth in the images' term would move that by 1.0 points.", "Band gap in the tuned hybrid, with spin–orbit coupling: 1.34 eV, indirect, from Γ to a point near k = (0, 0.4, 0). The least direct gap is 1.47 eV, at a point near k = (0.03, 0.39, 0.08). Without the coupling the band gap is 1.57 eV. The change that the coupling makes was found on a coarser k-mesh. Here k is in the reciprocal axes of the conventional cell."]}, "run_times": {"this_calculation": ["Our DFT code, r²SCAN DFPT permittivity and Born charges with their ground state (12 atoms, 60 k-points, further k-points of its own for the field's response): 2.4 min on 16 vCPUs (Intel Xeon).", "pydefect, image-charge correction: 2 s on 4 vCPUs (AMD EPYC).", "Our DFT code, PBE-based global hybrid single point with band energies (12 atoms, 40 k-points, bands at 10 k-points): 3.8 min on 32 vCPUs (Intel Xeon).", "Our DFT code, PBE-based global hybrid single point with band energies (12 atoms, 12 k-points, bands at 12 k-points): 2.5 min on 16 vCPUs (AMD EPYC).", "Our DFT code, range-separated hybrid single point (12 atoms, 40 k-points): 2.3 min on 32 vCPUs (Intel Xeon).", "Our DFT code, range-separated hybrid single point (12 atoms, 12 k-points): 54 s on 16 vCPUs (Intel Xeon).", "Our DFT code, r²SCAN+SOC single point with band energies (12 atoms, 16 k-points, with a search for the band edges over many further k-points): 26 s on 16 vCPUs (Intel Xeon).", "Our DFT code, PBE-based global hybrid+SOC single point with band energies (12 atoms, 12 k-points, bands at 4 k-points): 6.3 min on 32 vCPUs (AMD EPYC)."]}}